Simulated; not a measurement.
{"formula": "KScMo2O8", "space_group": "P-3m1", "property": "surface energy and band edges", "of": {"face": "(1 0 -1 2)", "termination": "half a plane of O, with half a plane of O at 1.00 Å and MoO2 at 1.38 Å beneath it as cut"}, "method": {"name": "r²SCAN on a slab, with HSE06 for the band edges that are marked so", "program": "dft", "known_error": "In our tests on ten faces, ionisation energies were on average 0.4 eV off in HSE06 and 0.8 in r²SCAN, and up to 1.1 and 1.7 too low (MgO), and seven faces' affinities 0.3 and 0.4 eV off on average, and up to 0.9 and 1.2; the surface energy is untested."}, "notes": ["The band edges are the crystal's own, and leave out the face's states in the gap.", "The cut isn't flat, but goes round some atoms.", "The cut breaks 11.2 K–O (2.85 to 3.34 Å) and 2.8 Sc–O (2.09 Å) bonds per nm², for the two new faces together.", "The slab is bare and stoichiometric. A learned potential (PET-OMat) chose its cut and starting positions, from which r²SCAN relaxed it, with its middle held. A reconstruction may have been missed.", "The remaining notes are on the crystal's structure and ground state.", "In a wide-gap oxide of Ti, V, Nb, Ta, Mo or W, the gap in r²SCAN is typically 0 to 15% below the measured edge of absorption, by our tests."], "values": {"surface_energy_J_per_m2": 0.33, "ionisation_energy_eV": 8.05, "electron_affinity_eV": 3.95, "ionisation_energy_hse06_eV": 8.8, "electron_affinity_hse06_eV": 3.61, "gap_at_face_eV": 3.71, "filled_surface_states_above_valence_top_eV": 0.4, "tensile_surface_stress_averaged_over_directions_N_per_m": 0.4, "outer_atoms_move_out_from_slab_middle_A": {"O": -0.26}}, "structure": {"cell": {"a": 5.793, "c": 7.171}, "sites": [["K", "1a", 0, 0, 0], ["Sc", "1b", 0, 0, 0.5], ["Mo", "2d", "1/3", "2/3", 0.2441], ["O", "2d", "1/3", "2/3", 0.0042], ["O", "6i", 0.1652, 0.8348, 0.3232]], "relaxed_in": "r²SCAN", "starting_structure": "a calculated one from the Materials Project", "slab": {"atoms": 72, "thickness_A": 17.5, "surface_cell": {"a": 5.79, "b": 12.33, "gamma": 90.0}}}, "ground_state": {"method": "r²SCAN", "program": "dft", "energy_above_hull_meV_per_atom": 0, "magnetic_order": "none"}, "run_times": {"this_property": ["The learned potential PET-OMat, first guess at the structure, which DFT may not use (12 atoms): 11 s on 4 vCPUs (AMD EPYC).", "The learned potential PET-OMat, screening and relaxations of candidate slabs, 3 runs (at most 128 atoms): from 1.7 min (1 face) to 14 min (12 faces) on 16 vCPUs (AMD EPYC), summing to 19 min.", "r²SCAN relaxation in a fixed cell, 6 runs (cell with vacuum): from 16 s (36 atoms, 9 k-points, 8 steps) to 47 s (72 atoms, 6 k-points, 8 steps) on 16 vCPUs, summing to 3.2 min.", "r²SCAN single point, 7 runs (cell with vacuum): from 8 s (36 atoms, 12 k-points) to 38 s (72 atoms, 8 k-points) on 16 vCPUs, summing to 2.4 min.", "r²SCAN single point, 5 runs: from 16 s (24 atoms, 32 k-points) to 51 s (48 atoms, 3 k-points, cell with vacuum) on 4 vCPUs, summing to 2.5 min.", "r²SCAN single point with band energies, 3 runs (cell with vacuum): from 26 s (48 atoms, 12 k-points, bands at 22 k-points) to 61 s (72 atoms, 8 k-points, bands at 18 k-points) on 16 vCPUs (AMD EPYC), summing to 2.4 min.", "r²SCAN single point with band energies (12 atoms, 36 k-points, bands at 1 k-point): 5 s on 4 vCPUs (AMD EPYC).", "HSE06 single point with band energies (12 atoms, 36 k-points, bands at 1 k-point): 8 s on 16 vCPUs (AMD EPYC).", "HSE06 single point, 3 runs (cell with vacuum): from 26 s (36 atoms, 6 k-points) to 65 s (48 atoms, 6 k-points) on 16 vCPUs (AMD EPYC), summing to 2.2 min.", "Together these used 7.9 vCPU-hours.", "These runs were for 3 cuts of its faces together."]}}